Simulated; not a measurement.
{"formula": "Pr2O2(CO3)", "space_group": "Cmcm", "property": "effective masses", "method": {"name": "r²SCAN without spin–orbit coupling or phonons, as the bare bands' conductivity masses, averaged over each edge's carriers at 300 K", "program": "Our DFT code and BoltzTraP2 26.3.1", "known_error": "We have no test with 4f electrons in the core, and in our tests against HSE06 with spin–orbit coupling, r²SCAN's mean masses were 8% off for the electrons of 12 semiconductors and 13% off for the holes of nine, which were mostly too light."}, "notes": ["A carrier's mass is the harmonic mean over directions.", "The distance to the next band is the least at one k-point, among the states within 0.1 eV of the edge.", "Real 4f levels, which are left out, can lie within the gap, and then take the place of a band edge.", "Coordinates of k are in the reciprocal axes of the conventional cell.", "The remaining notes are on the crystal's structure and ground state.", "Pr is calculated as trivalent, with its 4f electrons held in the core, so their moment and levels are left out. Its PAW file is pslibrary's, regenerated with an added f projector that was set by agreement with VASP.", "Pr's filled 4f level can really lie above the anions' bands, and narrow the gap greatly.", "The gap in r²SCAN is usually too narrow, unless a real 4f level lies inside it."], "values": {"electron_mass_mₑ": 0.99, "electron_masses_by_direction_mₑ": {"along a": 0.74, "along b": 0.78, "along c": 2.7}, "electron_density_of_states_mass_mₑ": 1.7, "effective_density_of_conduction_states_at_300_K_per_cm3": 5.8e+19, "conduction_bottom_at": "near k = (0.31, 1, 0)", "distance_to_the_next_conduction_band_eV": 0.0, "hole_mass_mₑ": 1.9, "hole_masses_by_direction_mₑ": {"along c": 1.3, "along b": 2.3, "along a": 2.9}, "hole_density_of_states_mass_mₑ": 3.1, "effective_density_of_valence_states_at_300_K_per_cm3": 1.4e+20, "valence_top_at": "near k = (0.31, 1, 0)", "distance_to_the_next_valence_band_eV": 0.04}, "structure": {"cell": {"a": 3.968, "b": 7.125, "c": 15.832}, "sites": [["Pr", "8f", 0, 0.1645, 0.0953], ["C", "4c", 0, 0.4284, 0.25], ["O", "4c", 0, 0.2497, 0.25], ["O", "8f", 0, 0.1646, 0.558], ["O", "8f", 0, 0.4856, 0.6783]], "relaxed_in": "r²SCAN", "starting_structure": "a guess, made by putting other elements into another crystal's structure, and relaxing or resizing it with learned potentials"}, "ground_state": {"method": "r²SCAN", "program": "our DFT code", "energy_above_hull_meV_per_atom": 0, "magnetic_order_without_4f_moments": "none"}, "run_times": {"this_property": ["Our DFT code, r²SCAN single point with band energies, 5 runs (16 atoms, 48 k-points): from 8 s (bands at 68 k-points) to 21 s (bands at 320 k-points) on 16 vCPUs (Intel Xeon), summing to 70 s.", "Our DFT code, r²SCAN single point with band energies (16 atoms, 48 k-points, bands at 2 k-points): 11 s on 4 vCPUs (Intel Xeon).", "BoltzTraP2, band interpolation and Boltzmann transport (16 atoms, 6 bands, 500 irreducible k-points): 9 s on 4 vCPUs (AMD EPYC).", "Together these used 20 vCPU-minutes."]}}